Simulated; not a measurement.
{"formula": "Y", "space_group": "Fmm2", "property": "altermagnetism and spin splitting", "method": {"name": "r²SCAN", "program": "dft", "known_error": "Its classing of a given order agreed with a second analysis for all 137 antiferromagnets in our tests, so it is as sure as the calculated order and structure."}, "caution": "The crystal's structure or ground state is in some doubt; see the notes after the results.", "structure": {"cell": {"a": 3.691, "b": 17.63, "c": 6.181}, "sites": [["Y", "4a", 0, 0, 0], ["Y", "8c", 0, 0.1641, 0.3399]], "relaxed_in": "r²SCAN", "starting_structure": "a calculated one from the Open Quantum Materials Database"}, "values": {"is_altermagnet": false, "largest_spin_moment_within_a_sphere_μB": 0.25}, "ground_state": {"method": "r²SCAN", "program": "dft", "energy_above_hull_meV_per_atom": 49, "magnetic_order": "antiferromagnetic"}, "notes_on_the_results": {"notes": ["In the calculated order, spins are opposed in half of the Y2–Y2 pairs at 3.55 Å and in half of the Y1–Y2 pairs at 3.57 Å. An element's sites are numbered as they come in the structure. The real crystal's pattern can be another.", "It isn't an altermagnet, since a translation takes one spin's atoms to the other's, which makes the two spins' bands the same at every k-point. None of the orders that were searched is one.", "The remaining notes are on the crystal's structure and ground state.", "Another structure of this formula, a measured one (COD 9010984) in space group P6_3/mmc, lies 49 meV per atom below the crystal.", "DFT often gives a metal weak moments that the real one lacks, so this one's may not be real.", "In its magnetic order, a distortion shifts atoms by up to 0.01 Å, which is averaged out in the structure that is given."]}}